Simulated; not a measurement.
{"formula": "WAl4", "space_group": "Cm", "property": "relaxed structure and ground state", "method": {"name": "revPBE", "program": "dft", "in_general": "The crystal is relaxed with density functional theory in a plane-wave PAW code, using revPBE, a GGA functional, with spin. DFT starts from a learned potential's guess (PET-MAD or PET-OMat) where that lies near the starting structure, and from the starting structure too where the guess goes far. A few collinear magnetic orders are tried wherever a moment survives, and the relaxation keeps the starting symmetry unless such an order lowers it. All this is at 0 K, for perfectly ordered crystals, without zero-point energy, spin–orbit coupling, a Hubbard U or long-range dispersion forces."}, "values": {"volume_Å3_per_atom": 16.4, "density_g_per_cm3": 5.91, "formation_energy_eV_per_atom": -0.143, "band_gap_eV": 0.0, "magnetic_order": "none"}, "structure": {"cell": {"a": 5.302, "b": 17.899, "c": 5.266, "beta": 99.99}, "sites": [["W", "2a", 0, 0, 0], ["W", "4b", 0.1608, 0.3631, 0.6619], ["Al", "2a", 0.4865, 0, 0.841], ["Al", "2a", 0.8445, 0, 0.4803], ["Al", "4b", 0.1758, 0.1182, 0.777], ["Al", "4b", 0.3057, 0.2352, 0.4103], ["Al", "4b", 0.309, 0.3765, 0.185], ["Al", "4b", 0.3316, 0.077, 0.3053], ["Al", "4b", 0.4669, 0.25, 0.9202]], "relaxed_in": "revPBE", "starting_structure": "a calculated one from the Materials Project", "before_relaxation": {"space_group": "Cm", "cell": {"a": 5.238, "b": 17.684, "c": 5.199, "beta": 99.7}, "sites": [["W", "2a", 0, 0, 0], ["W", "4b", 0.1607, 0.3634, 0.6632], ["Al", "2a", 0.486, 0, 0.8409], ["Al", "2a", 0.8436, 0, 0.4792], ["Al", "4b", 0.1753, 0.1183, 0.7773], ["Al", "4b", 0.2987, 0.2342, 0.4128], ["Al", "4b", 0.3148, 0.3754, 0.1868], ["Al", "4b", 0.3345, 0.077, 0.3039], ["Al", "4b", 0.4672, 0.2497, 0.9216]]}}, "notes_on_the_results": {"notes": ["Relaxed WAl₄: space group Cm, 15 atoms in the primitive cell, 16.40 Å³ per atom, 5.91 g/cm³", "Neighbours: W1 has 10 Al at 2.57 to 2.85 Å and 2 W at 3.36 Å. W2 has 11 Al at 2.57 to 2.86 Å and 1 W at 3.36 Å. Al1 and Al2 have 9 Al at 2.67 to 3.20 Å and 4 W at 2.71 to 2.86 Å. Al3 and Al5 have 3 W at 2.67 to 2.77 Å and 8 Al at 2.67 to 3.16 Å. Al4 has 8 Al at 2.69 to 3.01 Å and 2 W at 2.74 and 2.82 Å. Al6 has 2 W at 2.57 Å and 10 Al at 2.76 to 3.20 Å [distorted icosahedron]. Al7 has 9 Al at 2.65 to 3.08 Å and 2 W at 2.74 and 2.80 Å.", "Formation energy: −0.143 eV per atom, from bcc W (space group Im-3m) and fcc Al (space group Fm-3m).", "Magnetism: no moments. No lower state came from starting with parallel or opposed spins.", "Band gap (revPBE): none, so it is a metal. The density of states at the Fermi level, averaged over about 0.1 eV, is 0.39 per eV per atom."]}, "run_times": {"this_calculation": ["revPBE single point, 5 runs (15 atoms): from 9 s (40 k-points, spin-polarised) to 13 s (160 k-points, light settings) on 4 vCPUs (AMD EPYC), summing to 57 s.", "revPBE single point, 8 runs: from 9 s to 25 s (both of those: 15 atoms, 162 k-points, spin-polarised, light settings) on 16 vCPUs, summing to 2.1 min.", "revPBE relaxation (15 atoms, 216 k-points, 7 steps): 14 s on 16 vCPUs (AMD EPYC).", "revPBE single point with band energies (15 atoms, 224 k-points, bands at 346 k-points): 21 s on 16 vCPUs (Intel Xeon).", "Together these used 46 vCPU-minutes."]}}